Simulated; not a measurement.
{"material": "amorphous Ti₆₇Nb₂₇Ta₆ oxide", "nominal_atomic_percent": {"Nb": 8.53, "O": 68.4, "Ta": 1.9, "Ti": 21.17}, "how_its_cells_were_made": "The learned potential PET-MAD-S 1.6 cooled 6 melts of about 99 atoms (starting temperature 3200 to 3700 K) at 70 to 81 K/ps, with its pressure corrected to DFT's, to 45% of their starting temperature, and then to 300 K in a few ps. VASP, in r²SCAN+rVV10 without spin, then relaxed each glass's atoms and volume at 0 K. Springs kept the hot anions from pairing. So fast a quench leaves more disorder than a real glass has, and the composition may really crystallise or unmix.", "cell": "Number 1 of 6. One cell's values scatter about the glass's.", "atoms_in_the_cell": {"Nb": 8, "O": 67, "Ta": 2, "Ti": 21}, "structure": {"method": "A learned potential's quench, last relaxed in r²SCAN+rVV10 by our DFT code.", "cubic_cell_side_angstrom": 10.59, "positions_angstrom": {"Nb": [[0.28, 2.6, 3.66], [6.72, 0.75, 6.2], [3.99, 2.43, 7.99], [5.76, 8.22, 6.88], [10.17, 7.81, 2.77], [0.77, 7.63, 6.69], [3.38, 1.43, 4.88], [7.87, 1.92, 2.83]], "O": [[2.65, 2.73, 3.57], [5.24, 8.63, 8.88], [2.51, 2.44, 9.2], [9.17, 9.07, 1.68], [2.61, 2.43, 6.47], [2.28, 8.06, 5.6], [7.07, 9.85, 7.93], [8.93, 1.54, 1.02], [3.21, 9.95, 2.34], [1.24, 8.21, 8.34], [9.27, 5.86, 1.76], [1.24, 5.88, 6.88], [6.63, 6.6, 1.62], [7.01, 1.37, 9.77], [0.79, 0.72, 7.78], [5.38, 7.48, 5.11], [7.59, 8.17, 6.06], [10.49, 3.54, 10.52], [1.0, 4.27, 2.31], [5.0, 5.81, 9.88], [4.62, 10.58, 0.42], [9.28, 2.09, 8.64], [10.39, 9.35, 6.17], [9.47, 0.89, 3.33], [0.42, 3.62, 7.66], [8.66, 0.34, 6.51], [10.21, 6.02, 9.65], [3.82, 5.0, 2.11], [0.69, 9.19, 3.36], [10.31, 6.97, 4.68], [3.22, 7.38, 3.5], [5.41, 9.92, 6.15], [9.41, 7.22, 7.24], [3.21, 10.22, 4.99], [4.92, 1.87, 6.11], [0.29, 0.95, 10.26], [5.98, 9.2, 2.89], [7.51, 3.71, 1.08], [6.7, 9.01, 0.28], [4.19, 6.98, 7.17], [0.92, 1.56, 2.12], [3.78, 7.79, 0.6], [6.59, 1.06, 1.79], [3.35, 4.49, 7.64], [8.3, 7.76, 3.54], [1.17, 1.09, 4.78], [7.6, 5.53, 4.15], [2.73, 9.98, 9.36], [6.74, 3.27, 3.7], [3.17, 5.06, 5.01], [8.53, 4.98, 6.34], [6.6, 6.63, 8.04], [7.36, 2.67, 6.56], [7.96, 6.99, 10.01], [5.41, 3.51, 8.55], [8.25, 4.26, 8.88], [0.93, 4.05, 4.81], [9.82, 2.38, 5.66], [2.12, 5.41, 10.51], [4.67, 1.31, 3.53], [0.87, 6.93, 1.74], [9.24, 3.4, 3.08], [7.12, 0.82, 4.46], [4.82, 0.81, 8.48], [9.57, 9.37, 8.94], [1.08, 9.5, 0.6], [5.62, 4.88, 6.17]], "Ta": [[0.34, 5.31, 0.63], [0.83, 9.92, 9.27]], "Ti": [[7.26, 8.35, 2.0], [6.18, 7.37, 9.93], [7.68, 5.12, 2.23], [5.12, 0.1, 2.28], [5.0, 5.25, 7.92], [0.65, 2.47, 9.21], [8.57, 6.75, 5.23], [2.49, 8.99, 3.78], [5.96, 10.43, 9.58], [8.64, 6.04, 8.66], [2.54, 4.49, 3.31], [8.21, 2.62, 10.17], [3.07, 9.46, 0.48], [10.56, 0.67, 6.12], [6.99, 4.14, 5.35], [9.1, 3.28, 7.21], [8.75, 9.21, 7.36], [3.73, 6.8, 5.26], [10.34, 0.37, 1.52], [1.81, 4.21, 6.45], [3.67, 5.97, 0.59]]}}, "density": {"method": "The volume that VASP's r²SCAN+rVV10 gave after the learned potential's quench.", "known_error": "It was 4% from the measured density (root mean square) in 45 oxide glasses and dense films.", "g_per_cm3": 4.45}, "thermal_conductivity": {"method": "Calculated by the harmonic theory of Allen and Feldman, in r²SCAN+rVV10 without spin, by our plane-wave PAW DFT code. That relaxed the cell's atoms again at its volume, to 0.003 eV/Å, and found its force constants by perturbation theory, at 500 eV and Γ. They were interpolated to 4×4×4 wavevectors, with the long-ranged forces of the Born charges. A mode's diffusivity sums its couplings to the others by the heat flux, and we gave that sum's delta function a Gaussian's standard deviation of 1.2 meV, which is four spacings of the lower half of the modes. The modes have Bose–Einstein statistics, and the structure is frozen at every temperature. Anharmonicity, the long free paths of sound waves, any electrons' heat and a film's interfaces are left out.", "known_error": "It usually reads low, and it failed its check on films. For about 55 bulk oxide glasses at room temperature, it gave a median 0.8 of the measured value, and 0.65 to 1.1 for eight in ten. About a quarter of those were measured as diffusivities, which we multiplied by our own heat capacities. For 19 oxide and nitride films the median was 0.8 too, but that range was 0.5 to 1.6, and it predicted the changes between one laboratory's films no better than assuming none. In–Zn and In–Ga–Zn oxides read 0.45 to 0.75, and no oxide of Hf or Zr could be checked. Other temperatures are nearly unchecked, and the cold values can be much lower still, as Si₃N₄'s was at 100 K.", "cautions": ["Some of these results are doubtful; see the notes after them."], "at_300_k_w_per_m_k": 0.974, "along_x_y_and_z_at_300_k_w_per_m_k": [0.952, 1.02, 0.947], "by_temperature_w_per_m_k": {"100 K": 0.453, "150 K": 0.651, "200 K": 0.795, "250 K": 0.899, "300 K": 0.974, "400 K": 1.07, "500 K": 1.12, "600 K": 1.16}, "notes_on_the_results": {"cautions": ["In this cell, some interpolated modes away from Γ are imaginary, and are left out."]}}, "dielectric_response": {"method": "Perturbation theory in r²SCAN+rVV10 by our DFT code, on a shifted 2×2×2 mesh, with the ions' part from the harmonic modes at Γ. One soft mode can dominate that part in a cell.", "known_error": "These weren't themselves checked against measurements. In 356 oxide cells both constants were a median 2% above those of a method in VASP, whose static constant erred by about 25% against measured oxides. That one was 1.6 to 1.8 times too high for five of nine films with much La or Zr, and only 0.4 to 0.6 of the four highest measured constants, those of Nb₂O₅, SrTa₂O₆, LaLuO₃ and a bismuth borate.", "electronic_dielectric_constant": 5.34, "static_dielectric_constant": 31.9, "mean_born_charges_e": {"Nb": 6.32, "O": -2.63, "Ta": 6.98, "Ti": 5.31}}, "run_times": ["r²SCAN+rVV10 relaxation, perturbation theory with a field and Allen–Feldman sums in our DFT code (98 atoms): 526 s on 16 vCPUs (AMD EPYC)."]}